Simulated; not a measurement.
{"formula": "La2CoNi3As4", "space_group": "P-4m2", "property": "electric field gradients and quadrupole couplings", "method": {"name": "r²SCAN", "program": "our DFT code", "known_error": "In our tests on 74 crystals, none a known magnet or with a U, 83 quadrupole couplings lay typically 10% from the measured ones, but small ones can be far off, and in four salts with nearly degenerate d orbitals Fe's Mössbauer splittings were mostly 1.6 to 3 times too large."}, "notes": ["The gradients are for atoms at rest. Vzz is the tensor's principal value of largest size. A coupling is the size of eQVzz/h, for the isotope's tabulated quadrupole moment Q (Stone, IAEA, INDC(NDS)-0833, 2021). A site's number counts its element's sites in the structure's order.", "The gradients are those of the magnetic state, whose order, uneven filling of the orbitals or slight distortion can give a site a gradient or an asymmetry that the structure's symmetry forbids. Where it makes a site's atoms differ, the largest is given. An NQR line leaves out the hyperfine field of that order, which would split it.", "The remaining notes are on the crystal's structure and ground state.", "r²SCAN puts the magnetic metals Cr, Fe and Co too low in energy beside many of their compounds, so one that has been made can seem unstable, most of all where that element is among its competing phases.", "r²SCAN can give a metal moments that are too large, or that the real one lacks, and can choose the wrong order."], "caution": "Some of these results are doubtful; see the notes after them.", "values": {"sites": {"La": {"Vzz_1e21_V_per_m2": -0.62, "asymmetry": 0.5, "isotope": "139La", "quadrupole_coupling_size_MHz": 3.1, "highest_NQR_line_MHz": 0.646}, "Co": {"Vzz_1e21_V_per_m2": -4.96, "asymmetry": 0.0, "isotope": "59Co", "quadrupole_coupling_size_MHz": 50.4, "highest_NQR_line_MHz": 10.8}, "Ni1": {"Vzz_1e21_V_per_m2": -2.87, "asymmetry": 0.0, "isotope": "61Ni", "quadrupole_coupling_size_MHz": 11.3, "highest_NQR_line_MHz": 5.63}, "Ni2": {"Vzz_1e21_V_per_m2": -0.97, "asymmetry": 0.25, "isotope": "61Ni", "quadrupole_coupling_size_MHz": 3.79, "highest_NQR_line_MHz": 1.91}, "As1": {"Vzz_1e21_V_per_m2": -11.7, "asymmetry": 0.0, "Vzz_axis": "along c", "isotope": "75As", "quadrupole_coupling_size_MHz": 87.9, "highest_NQR_line_MHz": 44.0}, "As2": {"Vzz_1e21_V_per_m2": -12.5, "asymmetry": 0.0, "Vzz_axis": "along c", "isotope": "75As", "quadrupole_coupling_size_MHz": 94.0, "highest_NQR_line_MHz": 47.0}, "As3": {"Vzz_1e21_V_per_m2": 1.92, "asymmetry": 0.12, "Vzz_axis": "along c (towards a neighbouring Ni)", "isotope": "75As", "quadrupole_coupling_size_MHz": 14.4, "highest_NQR_line_MHz": 7.23}}}, "structure": {"cell": {"a": 4.233, "c": 9.536}, "sites": [["La", "2g", 0, 0.5, 0.2481], ["Co", "1a", 0, 0, 0], ["Ni", "1b", 0.5, 0.5, 0], ["Ni", "2g", 0, 0.5, 0.6141], ["As", "1c", 0.5, 0.5, 0.5], ["As", "1d", 0, 0, 0.5], ["As", "2g", 0, 0.5, 0.8691]], "relaxed_in": "r²SCAN", "starting_structure": "a calculated one from the Alexandria database"}, "ground_state": {"method": "r²SCAN", "program": "our DFT code", "energy_above_hull_meV_per_atom": 14, "magnetic_order": "ferromagnetic", "kind_of_order_is_decided_in_this_method": false}, "notes_on_the_results": {"notes": ["By Löwdin's projections, As1's p orbital along the axis of Vzz holds 1.33 electrons, and the two across it 1.15 each on average; As2's p orbital along the axis of Vzz holds 1.34 electrons, and the two across it 1.15 each on average; As3's p orbital along the axis of Vzz holds 1.30 electrons, and the two across it 1.31 each on average. These counts move charge from anions to cations, so they compare only between sites with like neighbours, and to about 0.03 electron. In our tests an imbalance of under 0.2 electron followed the gradient poorly.", "The gradient at Ni1 and Ni2 is less sure than the known error says. In our repeats of gradients over 0.3 × 10²¹ V/m² that passed our other checks, our DFT code's and VASP's sizes differed by over a quarter at 17 of 48 sites of Ni and 12 of 44 of Ir, against 4% of all others.", "At La, Co, Ni1 and Ni2, a coarser mesh of k-points may change the gradient by up to a quarter, or by 0.04 × 10²¹ V/m² where it is small.", "The remaining notes are on the crystal's structure and ground state.", "The magnetic order is undecided, since the lowest states are too close to rank with confidence."]}, "run_times": {"this_property": ["Our DFT code, r²SCAN single point with electric field gradients, 2 runs (10 atoms, spin-polarised): 80 s (1,152 k-points) and 98 s (2,352 k-points) on 16 vCPUs (AMD EPYC).", "Our DFT code, r²SCAN single point (10 atoms, 576 k-points, spin-polarised): 63 s on 16 vCPUs (AMD EPYC).", "Together these used 64 vCPU-minutes."]}}